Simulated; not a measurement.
{"material": "amorphous Ge₂₇As₂₂Se₅₁", "nominal_atomic_percent": {"As": 22.0, "Ge": 27.0, "Se": 51.0}, "how_its_cells_were_made": "A learned potential (a NEP) cooled 6 melts of about 100 atoms (starting temperature 1200 K) at 0.7 K/ps, under 0.3 GPa, and another, PET-MAD, annealed them. VASP, in r²SCAN+rVV10 without spin, then relaxed each glass's atoms and volume at 0 K. The melts were cooled under a load, which was chosen to bring six trial glasses near their measured densities. So fast a quench leaves more disorder than a real glass has, and the composition may really crystallise or unmix.", "cell": "Number 5 of 6. One cell's values scatter about the glass's.", "atoms_in_the_cell": {"As": 22, "Ge": 27, "Se": 51}, "structure": {"method": "A learned potential's quench, last relaxed in r²SCAN+rVV10 by our DFT code.", "cubic_cell_side_angstrom": 14.078, "positions_angstrom": {"As": [[3.09, 4.2, 1.11], [8.24, 0.99, 6.77], [2.65, 9.83, 3.84], [4.16, 8.07, 2.88], [11.59, 5.58, 12.56], [10.35, 0.98, 9.52], [13.87, 12.11, 2.05], [9.56, 5.01, 13.95], [2.5, 5.66, 8.07], [6.34, 8.78, 3.75], [13.22, 9.67, 2.16], [2.7, 2.96, 4.82], [8.29, 3.02, 3.38], [10.46, 6.14, 1.85], [4.11, 0.03, 6.38], [6.01, 3.4, 2.29], [12.79, 13.14, 4.05], [11.45, 2.76, 10.79], [8.97, 5.39, 3.76], [6.74, 1.13, 11.12], [6.92, 9.14, 7.09], [8.55, 13.91, 12.33]], "Ge": [[8.12, 1.89, 9.15], [12.59, 7.26, 7.49], [10.87, 11.69, 3.81], [13.95, 10.92, 9.57], [6.17, 1.97, 0.2], [10.73, 10.54, 7.39], [5.32, 10.97, 7.52], [12.12, 11.84, 0.17], [11.29, 4.01, 5.83], [5.19, 10.89, 0.94], [3.14, 2.53, 9.64], [5.04, 7.63, 6.86], [2.22, 11.02, 10.88], [10.19, 4.65, 9.81], [0.85, 3.27, 1.12], [7.85, 10.62, 10.21], [1.27, 0.28, 8.53], [3.02, 8.79, 6.08], [3.52, 13.13, 13.73], [13.25, 2.33, 3.52], [7.46, 6.89, 2.53], [13.84, 8.18, 11.84], [0.27, 0.5, 11.8], [1.47, 4.95, 12.17], [3.92, 4.35, 6.54], [10.43, 7.78, 4.72], [10.36, 1.57, 12.7]], "Se": [[12.42, 6.36, 5.11], [5.69, 5.71, 5.63], [9.98, 11.53, 9.39], [4.44, 1.3, 4.34], [0.02, 3.25, 12.96], [10.66, 1.31, 7.14], [0.22, 6.19, 10.56], [9.41, 11.64, 5.69], [0.95, 2.65, 8.74], [1.02, 1.26, 2.39], [11.44, 0.84, 3.11], [7.66, 3.1, 5.76], [8.1, 10.41, 12.44], [1.47, 7.01, 6.33], [4.93, 2.78, 8.09], [3.68, 12.43, 1.92], [3.85, 1.4, 13.59], [12.16, 9.72, 4.33], [3.55, 4.17, 11.3], [10.17, 8.19, 7.25], [3.16, 0.15, 10.02], [13.39, 13.38, 9.61], [5.25, 11.75, 12.78], [12.54, 7.46, 13.74], [13.15, 10.67, 7.25], [10.17, 6.71, 10.95], [1.88, 9.07, 12.3], [13.24, 4.39, 2.33], [6.23, 5.45, 1.03], [1.0, 8.36, 2.87], [6.2, 12.21, 9.33], [1.65, 13.69, 6.31], [12.34, 0.28, 13.4], [4.35, 8.72, 0.62], [9.1, 8.08, 1.28], [12.32, 9.63, 10.76], [11.96, 4.79, 8.14], [7.58, 0.05, 0.43], [1.28, 12.52, 12.93], [6.93, 3.18, 12.37], [5.21, 12.16, 5.43], [10.11, 11.67, 1.56], [8.0, 4.28, 9.06], [3.01, 10.38, 7.91], [2.29, 6.19, 14.03], [13.53, 2.84, 5.77], [7.06, 10.61, 2.41], [10.24, 2.84, 0.64], [2.98, 4.92, 3.42], [7.24, 8.51, 9.38], [4.28, 6.92, 8.99]]}}, "density": {"method": "The volume that VASP's r²SCAN+rVV10 gave after the learned potential's quench.", "known_error": "It was about 4% under the measured density in 32 chalcogenide glasses and films.", "g_per_cm3": 4.54}, "thermal_conductivity": {"method": "Calculated by the harmonic theory of Allen and Feldman, in r²SCAN+rVV10 without spin, by our plane-wave PAW DFT code. That relaxed the cell's atoms again at its volume, to 0.003 eV/Å, and found its force constants by perturbation theory, at 300 eV and Γ. They were interpolated to 4×4×4 wavevectors, with the long-ranged forces of the Born charges. A mode's diffusivity sums its couplings to the others by the heat flux, and we gave that sum's delta function a Gaussian's standard deviation of 0.42 meV, which is four spacings of the lower half of the modes. The modes have Bose–Einstein statistics, and the structure is frozen at every temperature. Anharmonicity, the long free paths of sound waves, any electrons' heat and a film's interfaces are left out.", "known_error": "It usually reads low, and it failed its check on changes. For about 35 chalcogenide glasses and films at room temperature, it gave a median of about 0.75 of the measured value, and 0.6 to 1.15 for eight in ten. Most bulk selenides read about 0.7, as did Ge₂Sb₂Te₅, the best-measured film, while one laboratory's films and two Te-rich glasses mostly read high. It followed the changes among bulk Ge–Ga–Se glasses, but among like tellurides it did worse than assuming none. Other temperatures are unchecked, and many such glasses soften or crystallise below 600 K.", "at_300_k_w_per_m_k": 0.17, "along_x_y_and_z_at_300_k_w_per_m_k": [0.149, 0.183, 0.178], "by_temperature_w_per_m_k": {"100 K": 0.151, "150 K": 0.162, "200 K": 0.166, "250 K": 0.169, "300 K": 0.17, "400 K": 0.171, "500 K": 0.172, "600 K": 0.172}}, "dielectric_response": {"method": "Perturbation theory in r²SCAN+rVV10 by our DFT code, on one shifted k-point, with the ions' part from the harmonic modes at Γ. One soft mode can dominate that part in a cell.", "known_error": "These weren't checked against measurements, and defect levels in a quenched cell's gap can inflate them. In 99 chalcogenide cells the electronic constant was a median 6% above that of a method in VASP, and the static one 9%. In this cell, the program warned that the k-points may be too few for this response.", "electronic_dielectric_constant": 8.69, "static_dielectric_constant": 11.9, "mean_born_charges_e": {"As": 0.61, "Ge": 2.19, "Se": -1.42}}, "run_times": ["r²SCAN+rVV10 relaxation, perturbation theory with a field and Allen–Feldman sums in our DFT code (100 atoms): 1,024 s on 16 vCPUs (AMD EPYC)."]}